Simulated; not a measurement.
{"formula": "Au3AsS3", "space_group": "R3c", "property": "Seebeck coefficient against doping and temperature", "of": {"carriers": "holes"}, "method": {"name": "Boltzmann equation at a constant relaxation time, on HSE06's bands with spin–orbit coupling, as our own script fitted them to its levels and r²SCAN's", "program": "The DFT code and BoltzTraP2 26.3.1", "known_error": "In our only tests with gaps over 1 eV in r²SCAN, on three oxides and TiCoSb, whose gaps reach 2.2 eV, it fell short of all 14 measured coefficients, typically by a third."}, "notes": ["BoltzTraP2 interpolated the bands from 103 k-points that symmetry leaves distinct, and misses further points near the edges by about 3 meV.", "Each mass is that of one parabolic band with as many holes and the same conductivity or Seebeck coefficient.", "The values without an axis are for grains of all orientations side by side.", "While one sign of carrier conducts, the coefficient depends on how the relaxation time changes with energy, and not on its length. The second set of values has scattering in proportion to the density of states, which in doped crystals missed measurements by more, nearly always falling short, and sometimes had the wrong sign.", "Doping only moves the Fermi level in the static crystal's bands, which is crude at 10²¹ per cm³. Phonon drag and polarons are left out, and whether the crystal can be so doped or so heated isn't calculated.", "The remaining notes are on the crystal's structure and ground state.", "The gap in r²SCAN is typically 20 to 30% too narrow, by our tests."], "caution": "Some of these results are doubtful; see the notes after them.", "structure": {"cell": {"a": 10.879, "c": 9.099}, "sites": [["Au", "18b", 0.0421, 0.4485, 0], ["As", "6a", 0, 0, 0.1219], ["S", "18b", 0.2104, 0.0899, 0.4914]], "relaxed_in": "r²SCAN", "starting_structure": "a guess, made by putting other elements into another crystal's structure, and relaxing or resizing it with learned potentials"}, "values": {"net_doping_per_cm3": [1e+18, 1e+19, 1e+20, 1e+21], "seebeck_coefficient_microvolt_per_K": {"300 K": [514, 318, 146, 64], "600 K": [652, 454, 266, 124], "900 K": [741, 543, 348, 177]}, "seebeck_coefficient_with_scattering_by_density_of_states_microvolt_per_K": {"300 K": [447, 252, 72, -37], "600 K": [557, 359, 166, 6], "900 K": [635, 437, 241, 63]}, "seebeck_coefficient_by_axis_microvolt_per_K": {"a": {"300 K": [517, 321, 147, 68], "600 K": [657, 459, 271, 131], "900 K": [748, 550, 356, 186]}, "c": {"300 K": [508, 313, 142, 56], "600 K": [641, 444, 255, 107], "900 K": [722, 524, 329, 154]}}, "conductivity_over_relaxation_time_1e18_per_ohm_m_s": {"300 K": [0.02, 0.2, 1.7, 7.9], "600 K": [0.011, 0.1, 0.97, 6.0], "900 K": [0.0062, 0.062, 0.6, 4.6]}, "conductivity_over_relaxation_time_by_axis_1e18_per_ohm_m_s": {"a": {"300 K": [0.02, 0.2, 1.7, 8.3], "600 K": [0.011, 0.11, 1.0, 6.3], "900 K": [0.0066, 0.066, 0.63, 5.0]}, "c": {"300 K": [0.02, 0.19, 1.6, 7.3], "600 K": [0.0099, 0.098, 0.9, 5.2], "900 K": [0.0054, 0.054, 0.52, 3.8]}}, "fermi_level_below_the_valence_band_top_eV": {"300 K": [-0.09, -0.03, 0.05, 0.16], "600 K": [-0.27, -0.15, -0.02, 0.12], "900 K": [-0.49, -0.31, -0.13, 0.07]}, "conductivity_mass_in_electron_masses": {"300 K": [1.4, 1.4, 1.7, 3.5], "600 K": [2.7, 2.7, 2.9, 4.7], "900 K": [4.5, 4.6, 4.7, 6.2]}, "seebeck_mass_in_electron_masses": {"300 K": [1.2, 1.2, 1.3, 2.2], "600 K": [1.7, 1.7, 1.8, 2.4], "900 K": [2.3, 2.3, 2.3, 2.6]}, "highest_power_factor_over_relaxation_time_1e10_W_per_m_K2_s": {"300 K": 3.6, "600 K": 9.4, "900 K": 14}, "doping_at_that_power_factor_per_cm3": {"300 K": 1e+20, "600 K": 6e+20, "900 K": 1e+21}, "seebeck_coefficient_at_that_power_factor_microvolt_per_K": {"300 K": 136, "600 K": 149, "900 K": 177}, "gap_of_these_bands_eV": 2.27}, "ground_state": {"method": "r²SCAN", "program": "dft", "energy_above_hull_meV_per_atom": 25, "magnetic_order": "none"}, "notes_on_the_results": {"notes": ["The bands are r²SCAN's, corrected by a fit to HSE06's own levels at 36 k-points. Near the edges the fit misses a point that is left out of it by about 4 meV, on average.", "The bands have a gap of 2.27 eV, against a gap of 1.75 eV in r²SCAN with spin–orbit coupling.", "Within 0.3 eV of their top, the valence bands have maxima at Γ (one valley), at a point near k = (0.7, 0.3, 0) (6 valleys, in one spin–orbit branch, 0.20 eV lower), at the zone-boundary point k = (0.5, 0.5, 0) (3 valleys, in one spin–orbit branch, 0.22 eV lower) and at the zone-boundary point k = (0.5, 0, 0.5) (3 valleys, in one spin–orbit branch, 0.27 eV lower). Here k is in the reciprocal axes of the conventional cell. Valleys with a barrier of under 15 meV between them count as one. Where the coupling parts the spins, a valley that is named for a point may lie beside it.", "The highest power factor is sought among the dopings of 10¹⁷ to 10²¹ per cm³ that give the coefficient the carriers' own sign, and leave the Fermi level within 0.5 eV of the gap. At 900 K it is still rising at one of those limits.", "The remaining notes are on the crystal's structure and ground state.", "Learned potentials relaxed some other structures of this formula and put them higher, and DFT didn't calculate them, so one may still be lower."]}, "run_times": {"this_property": ["r²SCAN+SOC single point with band energies, 6 runs (14 atoms, 54 k-points): from 24 s (bands at 4 k-points) to 65 s (bands at 42 k-points) on 16 vCPUs, summing to 4.0 min.", "Gaussian-process model of a hybrid's correction to the bands, 3 runs: 1 to 2 s each on 4 vCPUs (AMD EPYC), summing to 4 s.", "HSE06+SOC single point with band energies, 5 runs (14 atoms, 3×3×3 k-mesh, bands at 6 k-points, light settings): 1.8 to 6.0 min each on 32 vCPUs, summing to 20 min.", "BoltzTraP2, band interpolation and Boltzmann transport (14 atoms, 26 bands, 103 irreducible k-points): 7 s on 4 vCPUs (AMD EPYC).", "BoltzTraP2, band interpolation and search for valleys (14 atoms, 26 bands, 103 irreducible k-points): 2 s on 4 vCPUs (AMD EPYC).", "Together these used 12 vCPU-hours."]}}